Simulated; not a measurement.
{"formula": "Tl2AlF5", "space_group": "Cmcm", "property": "Seebeck coefficient against doping and temperature", "of": {"carriers": "electrons"}, "method": {"name": "Boltzmann equation at a constant relaxation time, on HSE06's bands with spin–orbit coupling, as our own script fitted them to its levels and r²SCAN's", "program": "The DFT code and BoltzTraP2 26.3.1", "known_error": "In our only tests with gaps over 1 eV in r²SCAN, on three oxides and TiCoSb, whose gaps reach 2.2 eV, it fell short of all 14 measured coefficients, typically by a third."}, "notes": ["BoltzTraP2 interpolated the bands from 175 k-points that symmetry leaves distinct, and misses further points near the edges by about 1 meV.", "Each mass is that of one parabolic band with as many electrons and the same conductivity or Seebeck coefficient.", "The values without an axis are for grains of all orientations side by side.", "While one sign of carrier conducts, the coefficient depends on how the relaxation time changes with energy, and not on its length. The second set of values has scattering in proportion to the density of states, which in doped crystals missed measurements by more, nearly always falling short, and sometimes had the wrong sign.", "The highest power factor is sought among the dopings of 10¹⁷ to 10²¹ per cm³ that give the coefficient the carriers' own sign, and leave the Fermi level within 0.5 eV of the gap.", "Doping only moves the Fermi level in the static crystal's bands, which is crude at 10²¹ per cm³. Phonon drag and polarons are left out, and whether the crystal can be so doped or so heated isn't calculated.", "The remaining notes are on the crystal's structure and ground state.", "Without spin–orbit coupling, the gap in r²SCAN of a halide of Tl or Pb is typically about 10% too narrow.", "With spin–orbit coupling a gap in r²SCAN is usually too narrow, so it needn't be nearer the real one than the gap without."], "structure": {"cell": {"a": 8.831, "b": 8.832, "c": 7.456}, "sites": [["Tl", "8g", 0.2494, 0.2521, 0.25], ["Al", "4a", 0, 0, 0], ["F", "4c", 0, 0.0043, 0.25], ["F", "8e", 0.203, 0, 0], ["F", "8f", 0, 0.203, 0.5049]], "relaxed_in": "r²SCAN", "starting_structure": "a calculated one from the Materials Project"}, "values": {"net_doping_per_cm3": [1e+18, 1e+19, 1e+20, 1e+21], "seebeck_coefficient_microvolt_per_K": {"300 K": [-491, -297, -129, -35], "600 K": [-591, -394, -206, -65], "900 K": [-646, -448, -255, -91]}, "seebeck_coefficient_with_scattering_by_density_of_states_microvolt_per_K": {"300 K": [-421, -231, -87, -20], "600 K": [-527, -331, -154, -36], "900 K": [-585, -388, -200, -51]}, "seebeck_coefficient_by_axis_microvolt_per_K": {"a": {"300 K": [-480, -287, -121, -32], "600 K": [-581, -384, -197, -60], "900 K": [-636, -438, -246, -84]}, "b": {"300 K": [-480, -287, -121, -34], "600 K": [-581, -384, -198, -63], "900 K": [-638, -440, -248, -87]}, "c": {"300 K": [-518, -323, -144, -36], "600 K": [-611, -413, -220, -70], "900 K": [-661, -463, -267, -99]}}, "conductivity_over_relaxation_time_1e18_per_ohm_m_s": {"300 K": [0.039, 0.39, 4.1, 39], "600 K": [0.04, 0.4, 4.1, 39], "900 K": [0.04, 0.4, 4.0, 37]}, "conductivity_over_relaxation_time_by_axis_1e18_per_ohm_m_s": {"a": {"300 K": [0.042, 0.41, 4.0, 34], "600 K": [0.039, 0.39, 3.8, 33], "900 K": [0.037, 0.37, 3.7, 31]}, "b": {"300 K": [0.042, 0.42, 4.0, 35], "600 K": [0.04, 0.4, 3.9, 34], "900 K": [0.038, 0.38, 3.7, 33]}, "c": {"300 K": [0.034, 0.35, 4.2, 49], "600 K": [0.042, 0.42, 4.5, 48], "900 K": [0.045, 0.45, 4.6, 47]}}, "fermi_level_above_the_conduction_band_bottom_eV": {"300 K": [-0.08, -0.01, 0.08, 0.34], "600 K": [-0.21, -0.09, 0.05, 0.33], "900 K": [-0.37, -0.19, 0.0, 0.31]}, "conductivity_mass_in_electron_masses": {"300 K": [0.72, 0.72, 0.69, 0.72], "600 K": [0.7, 0.7, 0.69, 0.73], "900 K": [0.7, 0.7, 0.71, 0.76]}, "seebeck_mass_in_electron_masses": {"300 K": [0.98, 1.0, 1.1, 1.2], "600 K": [1.1, 1.1, 1.1, 1.1], "900 K": [1.1, 1.1, 1.1, 1.1]}, "highest_power_factor_over_relaxation_time_1e10_W_per_m_K2_s": {"300 K": 6.8, "600 K": 20, "900 K": 35}, "doping_at_that_power_factor_per_cm3": {"300 K": 1e+20, "600 K": 3e+20, "900 K": 5e+20}, "seebeck_coefficient_at_that_power_factor_microvolt_per_K": {"300 K": -115, "600 K": -125, "900 K": -140}, "gap_of_these_bands_eV": 4.78}, "ground_state": {"method": "r²SCAN", "program": "dft", "energy_above_hull_meV_per_atom": 12, "magnetic_order": "none"}, "notes_on_the_results": {"notes": ["The bands are r²SCAN's, corrected by a fit to HSE06's own levels at 50 k-points. Near the edges the fit misses a point that is left out of it by about 15 meV, on average.", "The bands have a gap of 4.78 eV, against a gap of 4.11 eV in r²SCAN with spin–orbit coupling.", "Within 0.3 eV of their bottom, the conduction bands have minima at the zone-boundary point k = (0, 1, 0) (one valley) and at Γ (one valley, 0.04 eV higher). Here k is in the reciprocal axes of the conventional cell. Valleys with a barrier of under 15 meV between them count as one.", "The remaining notes are on the crystal's structure and ground state.", "The crystal's structure is within 0.1 Å of space group P4/mmm."]}, "run_times": {"this_property": ["r²SCAN+SOC single point with band energies, 6 runs (16 atoms, 32 k-points): from 6 s (bands at 8 k-points) to 23 s (bands at 97 k-points) on 16 vCPUs (AMD EPYC), summing to 87 s.", "Gaussian-process model of a hybrid's correction to the bands, 4 runs: 1 s each on 4 vCPUs (Intel Xeon), summing to 4 s.", "HSE06+SOC single point with band energies, 4 runs (16 atoms, 3×3×3 k-mesh, light settings): from 43 s (bands at 12 k-points) to 2.9 min (bands at 9 k-points) on 32 vCPUs, summing to 7.5 min.", "BoltzTraP2, band interpolation and Boltzmann transport (16 atoms, 8 bands, 175 irreducible k-points): 3 s on 4 vCPUs (AMD EPYC).", "BoltzTraP2, band interpolation and search for valleys (16 atoms, 8 bands, 175 irreducible k-points): 2 s on 4 vCPUs (AMD EPYC).", "Together these used 4.4 vCPU-hours."]}}